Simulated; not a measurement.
{"formula": "Hf2TiNi2", "space_group": "Immm", "property": "optical response and colour of a metal", "method": {"name": "r²SCAN", "program": "dft", "known_error": "In our tests on 21 metals, its reflectance near 633 nm missed the measured one by 4 percentage points in the median, but by 19 to 28 in copper, TiN and AuAl₂, and in an earlier test by 38 in VN."}, "notes": ["The spectrum is that of independent particles, without local fields or spin–orbit coupling. The free electrons' damping isn't calculated, but taken as 0.1 eV. The transitions between bands are smeared by 0.1 eV, and their lifetimes, which would smooth peaks and dips, are left out.", "A reflectance is a flat surface's at normal incidence, and the colour is that of its mirror reflection in daylight. They and ε are means over polarisations. The film is free-standing and has that mean ε, and the sunlight is AM1.5G. The sphere is far smaller than the wavelength, and a value for a range is a mean over photon energy.", "The lowest plasmon is taken as the first energy at which ε₁ rises through zero with an ε₂ under 2, or under 5 if that zero is sharp. The strongest peak of energy loss can lie far higher. Over 8 eV ε₁ often grazes zero, so the plasmon can be many eV wide, and another zero could have counted. Its energy hasn't been tested against measurement."], "values": {"unscreened_plasma_energy_of_free_electrons_eV": 3.74, "least_unscreened_plasma_energy_over_polarisations_eV": 2.74, "polarisation_of_plasmon_and_onset": "along a", "lowest_plasmon_eV": 15.6, "interband_onset_eV": null, "reflectance_percent": {"450 nm": 53, "550 nm": 58, "633 nm": 62, "650 nm": 61}, "permittivity_at_633_nm": {"ε1": -6.0, "ε2": 23}, "interband_ε2": {"0.5 eV": 86, "0.75 eV": 52, "1 eV": 39, "1.25 eV": 37, "1.5 eV": 29, "2 eV": 22, "3 eV": 14, "5 eV": 7.7}, "plasmonic_quality_−ε1/ε2_at_633_nm": 0.26, "colour_CIELAB": {"L*": 81, "a*": 2, "b*": 5, "C*": 6}, "sunlight_absorbed_by_an_opaque_piece_percent": 38, "daylight_through_a_10_nm_film_percent": 23, "width_of_hyperbolic_range_eV": 0.0, "absorption_of_a_small_sphere_in_water_um2_per_um3": {"400 to 700 nm": 16, "700 to 1350 nm": 4.5}, "mean_interband_ε2_from_800_to_2500_nm": 45}, "structure": {"cell": {"a": 3.321, "b": 5.766, "c": 8.565}, "sites": [["Hf", "4i", 0, 0, 0.2966], ["Ti", "2b", 0, 0.5, 0.5], ["Ni", "4g", 0, 0.2911, 0]], "relaxed_in": "r²SCAN", "starting_structure": "a calculated one from the Alexandria database"}, "ground_state": {"method": "r²SCAN", "program": "dft", "energy_above_hull_meV_per_atom": 73, "magnetic_order": "none"}, "notes_on_the_results": {"notes": ["The free electrons' plasma energy is 3.74 eV (4.4 along a, 3.9 along b and 2.7 along c). The plasmon is given for light polarised along a, where the crystal conducts best. That polarisation's ε₁ first rises through zero at 0.89 eV, but with an ε₂ of 46 that is too damped to count as a plasmon. The lowest zero that is sharp, or has little loss, is the plasmon at 15.60 eV.", "For light polarised along a, the ε₂ of the transitions between bands is already over 1 at 0.3 eV, the lowest energy that is looked at, so no onset is given. A clear window, in which it stays under 1 just above the plasmon, is looked for only where the plasmon lies under 5 eV.", "At 633 nm, by axis, ε is −8.0 + 26i along a, −10 + 21i along b and 0.31 + 23i along c. Depending on the polarisation, it reflects 64% along a, 65% along b and 55% along c, a contrast of 10 points.", "The absorption of a small sphere of it in water has no strong, clear peak between 0.5 and 5 eV, but rises to 65 μm² per μm³ by 5 eV. The sphere's plasmon needs ε₁ near −3.5 and a small ε₂.", "From 3.95 eV to 4.31 eV, ε₁ is negative for one polarisation and positive for another, and that is the widest of several such stretches. But to count as hyperbolic it has to be larger in size than ε₂ in both, and no such range is 0.05 eV wide. Within that stretch it comes nearest at 4.12 eV, where ε is −3.9 + 12i along a, 0.89 + 8.7i along b and −1.7 + 8.2i along c."]}, "run_times": {"this_property": ["r²SCAN single point with independent-particle optics (5 atoms, 864 k-points, 432-point k-mesh for the optics, 103 bands, k·p interpolation between the k-points): 91 s on 4 vCPUs (Intel Xeon)."]}}